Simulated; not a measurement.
{"formula": "MnSb2Se4", "space_group": "C2/m", "property": "effective masses", "method": {"name": "r²SCAN+rVV10 without spin–orbit coupling or phonons, as the bare bands' conductivity masses, averaged over each edge's carriers at 300 K", "program": "The DFT code and BoltzTraP2 26.3.1", "known_error": "We have no test on magnets, whose masses depend strongly on the functional."}, "notes": ["The layers lie in the ab plane.", "A carrier's mass is the harmonic mean over directions.", "The distance to the next band is the least at one k-point, among the states within 0.1 eV of the edge.", "Spin–orbit coupling on its heavy atoms can change the masses markedly.", "The moments are held in their order, which a real crystal may have lost at 300 K. Another order, even of nearly the same energy, can halve or double a heavy mass.", "The remaining notes are on the crystal's structure and ground state.", "A non-collinear magnetic order, of which none was calculated, may be lower.", "Without a U, the gap in r²SCAN+rVV10 of a compound with moments on an open d shell can be several times too narrow.", "r²SCAN+rVV10 can choose the wrong magnetic order, or give one to a crystal that really has none."], "values": {"electron_mass_mₑ": 0.36, "electron_masses_by_direction_mₑ": {"along b": 0.19, "at 7° from [101]": 0.49, "at 3° from [10−1]": 1.0}, "electron_mass_within_layers_mₑ": 0.3, "electron_density_of_states_mass_mₑ": 0.69, "effective_density_of_conduction_states_at_300_K_per_cm3": 1.4e+19, "distance_to_the_next_conduction_band_of_its_spin_eV": 0.0, "hole_mass_mₑ": 0.98, "hole_masses_by_direction_mₑ": {"along b": 0.47, "at 18° from a": 1.3, "at 18° from the normal to the ab plane": 6.4}, "hole_mass_within_layers_mₑ": 0.7, "hole_density_of_states_mass_mₑ": 2.2, "effective_density_of_valence_states_at_300_K_per_cm3": 8.1e+19, "distance_to_the_next_valence_band_of_its_spin_eV": 0.1}, "structure": {"cell": {"a": 13.204, "b": 3.967, "c": 15.419, "beta": 115.08}, "sites": [["Mn", "2a", 0, 0, 0], ["Mn", "2c", 0, 0, 0.5], ["Sb", "4i", 0.2314, 0, 0.3757], ["Sb", "4i", 0.3565, 0, 0.132], ["Se", "4i", 0.0124, 0, 0.1731], ["Se", "4i", 0.1653, 0, 0.6775], ["Se", "4i", 0.3419, 0, 0.9571], ["Se", "4i", 0.3952, 0, 0.5505]], "relaxed_in": "r²SCAN+rVV10", "starting_structure": "a calculated one from the Materials Project"}, "ground_state": {"method": "r²SCAN+rVV10", "program": "dft", "energy_above_hull_meV_per_atom": 0, "magnetic_order": "antiferromagnetic"}, "notes_on_the_results": {"notes": ["The magnetic cell is twice as large as the crystal's primitive cell. That folds the bands, so the next band can be the same one, brought from another wavevector."]}, "run_times": {"this_property": ["r²SCAN+rVV10 single point with band energies, 6 runs (28 atoms, 60 k-points, spin-polarised): from 49 s (bands at 28 k-points) to 4.3 min (bands at 320 k-points) on 16 vCPUs (AMD EPYC), summing to 19 min.", "BoltzTraP2, band interpolation and Boltzmann transport (28 atoms, 16 bands, 709 irreducible k-points): 22 s on 4 vCPUs (AMD EPYC).", "Together these used 5.1 vCPU-hours."]}}